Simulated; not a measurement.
{"formula": "TeSe", "space_group": "I4/mmm", "property": "electric field gradients and quadrupole couplings", "method": {"name": "r²SCAN+rVV10", "program": "dft", "known_error": "In our tests on 74 crystals, 83 quadrupole couplings of various elements lay typically 10% from the measured ones, and within 25% four times in five, though small ones can be far off."}, "notes": ["The gradients are for atoms at rest. Vzz is the tensor's principal value of largest size.", "Spin–orbit coupling is left out, which can move the gradients at and beside Te. In our tests it moved some heavy elements' by next to nothing, and Bi's in Bi₂Se₃ by over half."], "caution": "Some of these results are doubtful; see the notes after them.", "values": {"sites": {"Te": {"Vzz_1e21_V_per_m2": 3.8, "asymmetry": 0.0}, "Se": {"Vzz_1e21_V_per_m2": -35.9, "asymmetry": 0.0, "Vzz_axis": "along c"}}}, "structure": {"cell": {"a": 4.1, "c": 12.959}, "sites": [["Te", "4e", 0, 0, 0.1166], ["Se", "4e", 0, 0, 0.3687]], "relaxed_in": "r²SCAN+rVV10", "starting_structure": "a calculated one from the Alexandria database"}, "ground_state": {"method": "r²SCAN+rVV10", "program": "dft", "energy_above_hull_meV_per_atom": 88, "magnetic_order": "none"}, "notes_on_the_results": {"notes": ["By Löwdin's projections, Se's p orbital along the axis of Vzz holds 1.71 electrons, and the two across it 1.30 each on average. These counts move charge from anions to cations, so they compare only between sites with like neighbours, and to about 0.03 electron. In our tests such counts followed large changes of a gradient, but not always those of about 10%.", "At Te, a coarser mesh of k-points may change the gradient by up to a quarter, or by 0.04 × 10²¹ V/m² where it is small.", "The remaining notes are on the crystal's structure and ground state.", "Another structure of this formula, one from the Materials Project in space group P1, whose strongest bonds, judged by their lengths, form chains, lies 86 meV per atom below the crystal."]}, "run_times": {"this_property": ["r²SCAN+rVV10 single point with electric field gradients, 2 runs (4 atoms): 10 s (4,000 k-points) and 14 s (9,600 k-points) on 16 vCPUs (AMD EPYC).", "r²SCAN+rVV10 single point (4 atoms, 1,944 k-points): 22 s on 4 vCPUs (AMD EPYC).", "Together these used 7.9 vCPU-minutes."]}}